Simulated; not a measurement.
{"formula": "CuMgO2", "space_group": "I4_1/amd", "property": "magnetic ground state among collinear orders", "method": {"name": "r²SCAN+U (U = 3 eV on Cu)", "program": "dft", "known_error": "It can choose the wrong order, or give one to a crystal that really has none, and on three antiferromagnets of divalent Cu in our tests, r²SCAN with a U made the strongest coupling 1.3 to 1.9 times the measured one. Its competing phases and elements may have used one too. Put on one zero, their energies agreed within 0.13 meV per atom in nine of ten, but about one magnetic run in fifty ended in another state."}, "notes": ["The moments are spins alone, and a site's is that within a sphere whose radius is about 0.4 of its atom's shortest bond.", "In our tests on ten oxides and oxychlorides of divalent Cu, the gap in r²SCAN with a U missed measured ones by 0.4 eV on average, and was from 1.0 too narrow to 0.4 too wide."], "caution": "Some of these results are doubtful; see the notes after them.", "values": {"magnetic_order": "antiferromagnetic", "kind_of_order_is_decided_in_this_method": true, "net_moment_μB_per_formula_unit": 0.0, "site_moments_μB": {"Cu": [0.62, -0.62]}, "list_of_orders": [{"order": "the ground state's order (spins opposed in half of the Cu–Cu pairs at 3.09 Å and all at 4.04 Å)", "energy_meV_per_magnetic_atom": -142}, {"order": "spins opposed in 3/4 of the Cu–Cu pairs at 3.09 Å and half at 4.04 Å", "energy_meV_per_magnetic_atom": -79}, {"order": "spins opposed in 1/4 of the Cu–Cu pairs at 3.09 Å and half at 4.04 Å", "energy_meV_per_magnetic_atom": -79}, {"order": "parallel spins", "energy_meV_per_magnetic_atom": 0}]}, "structure": {"origin_choice": 2, "cell": {"a": 4.028, "c": 9.375}, "sites": [["Cu", "4a", 0, 0.75, 0.125], ["Mg", "4b", 0, 0.25, 0.375], ["O", "8e", 0, 0.25, 0.1412]], "relaxed_in": "r²SCAN+U (U = 3 eV on Cu)", "starting_structure": "a calculated one from the Alexandria database"}, "ground_state": {"method": "r²SCAN+U", "program": "dft", "energy_above_hull_meV_per_atom": 49}, "notes_on_the_results": {"notes": ["By their coarse meshes of k-points, the list's energies can be several meV off.", "Another structure of this formula, one from the Materials Project in space group Cmme, lies 20 meV per atom below the crystal.", "Spins are opposed in half of the Cu–Cu pairs at 3.09 Å and in all at 4.03 Å. The spins form (110) layers 1.4 Å apart, two up and two down. The pairs that O bridges at over 140° are Cu–O–Cu at 4.03 Å (171°), all opposed.", "This is the lowest state found from seven collinear starts. The list's distances and energies, per Cu, are from rougher runs with fewer k-points, on the structure relaxed from parallel spins. With the two compared states relaxed and with the full k-points, this state lies 144 meV per Cu below parallel spins. The list leaves out further states, from +1.2 up. In the list, the state at 0 is a metal.", "The electrons with a U may settle in several states, and this is the lowest that a search found in this cell."]}}